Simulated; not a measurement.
{"film": "amorphous In–W–Zn oxide (In:W:Zn = 3:1:2)", "atoms_in_a_cell": {"In": 30, "W": 10, "Zn": 20, "O": 95}, "method": "Plane-wave PAW calculations in our DFT code, on periodic amorphous cells of 52 to 72 metal atoms, which a learned potential quenched and r²SCAN relaxed. The other methods are single points there, and the nuclei are at rest. DD-PBE0 has 1/ε∞ of exact exchange, and HISS is a double range-separated hybrid. DD-RSH-CAM has Thomas and Fermi's range here, counting any filled outer d shells, which isn't fitted to ε(q) as the published method's is. In the gaps that share is 0.254 and that range 1.26 Å⁻¹, while for ε∞ DD-PBE0's share is 1.11 over r²SCAN's ε∞ of the cell. The structures are from the one k-point (¼, ¼, ¼), and the levels and masses from a 2×2×2 mesh that includes Γ. Permittivities are by perturbation theory, with the field on a shifted 2×2×2 mesh in r²SCAN, and at that one k-point in DD-PBE0, which lowered a hybrid's ε∞ by 1% in a cell of InGaZnO₄. The middle of the smooth cutoff is at 540 eV, or 510 in the hybrids and 570 in TASK, and the ageing's trials were at 330.", "film's_making": "The film is modelled by 6 cubic and periodic cells of 155 atoms, with no surface and no hydrogen of their own. They're fully oxidised (In at +3, W at +6, Zn at +2), so no cation dopes them, and they have no carriers. A learned potential cooled each from a melt, at 30 K/ps from 1,900 to 700 K, at no pressure. Its cations began mixed at random, and cells so small can't show whether they would separate. r²SCAN relaxed the cells to zero pressure, though a cube keeps a shear stress, mostly of 1 to 2 GPa, and aged them: it put a vacancy (neutral, and +2) or a proton at each O, or a hydride beside each metal atom, relaxed, undid that and relaxed again, and kept forms that were over 0.04 eV lower with no O–O or metal–metal bond. A wider search can still find lower ones. A sputtered or ALD film isn't made so, and its structure may differ.", "definitions": "The gap is from the highest filled level to the lowest empty one. The former is a localised tail state, so it isn't a Tauc gap. An edge's zero is the electrostatic potential within 0.5 Å of the O nuclei, less the free atom's, as a mean. It depends on the PAW datasets, so only changes between films in one method mean anything. Those aren't band offsets, since the zero moves with O's neighbours, as a core level does. The mass is the mean of three at the conduction band's minimum, with no carriers. The ions' part is harmonic and at fixed strain, and one soft mode can raise it greatly, so a film's is its cells' median. A metal atom is bonded to each O within 2.65 Å for In, 2.55 Å for W and 2.5 Å for Zn. The number of atoms that a state is spread over is the inverse of the sum of their shares' squares. Bragg strength is the mean of the three largest |⟨exp(ik·r)⟩|², and crystal-like atoms are counted by Steinhardt's q₆, each for the more ordered of the cations and the anions. A cell that passed 0.35 or 25% was dropped.", "known_errors": "The following tests are of the same methods in amorphous In–Ga–Zn oxides, and not in this film. In one cell of InGaZnO₄, Γ alone gave gaps within 0.05 eV (1.1%) of this mesh's in r²SCAN, TASK, HSE06, PBE0, DD-RSH-CAM and G₀W₀, and finer meshes raised r²SCAN's ε∞ by 0.4%. G₀W₀'s gap there, at Γ, was 21% wider from HSE06 than from r²SCAN. Before any ageing, eight cells of InGaZnO₄ that were three times as large had mean gaps at Γ 11 ± 4% narrower in r²SCAN and 7 ± 2% in HSE06 than eight of 168 atoms (with standard errors). So the gap isn't converged in size, probably since a larger cell holds a deeper tail state. In r²SCAN those cells were 1.3 ± 0.8% denser, and their mean bonds 0.1 to 0.2% longer. For ten cells drawn at random across the films, r²SCAN in VASP (at 600 eV, with its own PAW datasets) gave gaps at Γ 1.2 to 2.7% narrower than our DFT code's, and pressures of 0.8 to 1.1 GPa, which our DFT code's stiffnesses turn into 0.8 to 1.2% more volume. With harder datasets, at 750 eV and Γ alone, one of them had −0.6 GPa.", "lab_check": "Measured amorphous oxides with Sn, Si or Mg were compared with the nearest of our films, or with a mean of two. Films with W, Al, Hf or any other added cation weren't checked, nor were any masses, edges or permittivities. Four densities, of In–Si and In–Sn oxides, were 7.2% off in r²SCAN (root mean square), and their changes by 60% of the measured ones, which misses our bars of 5 and 50%. In–Si's three were 5 to 9% too high and In–Sn's 4% too low, but they were measured in different ways. With no bar set, ours were 16 and 21% denser than an ALD Sn–Zn oxide and SnO₂ from solution. The peaks of nine In–O, Sn–O and Zn–O bond lengths were 0.8% off (root mean square), within our bar of 2%. Against six measured gaps of oxides with Sn or Mg, HSE06's were 17 to 45% too narrow (31% on average), which misses our bar of 15%, r²SCAN's 63% and TASK's 36%, while DD-RSH-CAM's were on average 18% too wide. HISS's and DD-PBE0's were 12 and 15% off, either way (root mean squares). No method gave the changes from film to film better than guessing none, though the papers' ways of reading a gap differ by about as much as their films do. A measured gap is an extrapolated onset, which leaves out the tail states that set these.", "cell": 1, "structure_in_r²SCAN": {"cube's_side_Å": 12.8307, "positions_Å": ["In 8.966 6.339 10.855", "In 8.922 1.770 7.023", "In 7.072 8.874 9.518", "In 8.737 9.037 6.250", "In 3.652 5.268 6.528", "In 7.064 6.326 0.612", "In 4.155 4.821 1.071", "In 1.085 9.427 4.802", "In 11.136 1.441 4.665", "In 2.031 6.452 11.354", "In 2.724 1.774 1.355", "In 0.630 11.878 2.984", "In 8.051 11.860 4.992", "In 10.825 11.196 0.234", "In 1.392 11.732 12.214", "In 7.399 12.158 11.518", "In 8.780 12.789 1.969", "In 4.233 1.850 11.297", "In 0.373 4.646 6.249", "In 5.307 5.354 10.417", "In 5.521 3.041 7.928", "In 0.859 8.760 1.546", "In 9.096 11.701 8.348", "In 2.350 6.544 4.017", "In 12.074 11.903 6.603", "In 8.293 2.725 3.649", "In 11.974 1.917 8.458", "In 2.054 3.833 9.038", "In 5.492 8.405 5.419", "In 8.968 3.294 0.400", "W 0.789 4.758 1.237", "W 4.754 1.379 4.566", "W 10.238 7.945 2.137", "W 11.832 6.369 9.376", "W 3.801 10.167 7.968", "W 6.059 5.300 3.789", "W 12.224 1.780 1.117", "W 7.286 6.190 7.998", "W 7.566 9.402 12.819", "W 3.864 9.140 11.853", "Zn 5.840 1.936 1.643", "Zn 1.150 1.649 11.196", "Zn 1.414 1.675 6.254", "Zn 9.797 0.973 11.019", "Zn 4.139 8.185 2.430", "Zn 1.401 7.551 7.379", "Zn 10.948 4.644 3.320", "Zn 11.980 11.684 9.950", "Zn 11.801 3.918 11.372", "Zn 10.816 10.702 3.878", "Zn 12.086 8.548 11.739", "Zn 6.840 9.794 3.053", "Zn 9.002 3.692 9.505", "Zn 3.968 10.960 4.281", "Zn 11.574 9.180 7.520", "Zn 1.660 3.090 3.899", "Zn 10.171 4.449 6.564", "Zn 7.102 1.940 10.225", "Zn 2.011 0.254 8.940", "Zn 11.589 7.073 5.192", "O 1.042 8.059 12.321", "O 12.106 12.375 4.511", "O 11.589 5.515 7.820", "O 12.587 7.885 8.636", "O 3.550 3.474 7.551", "O 2.705 1.883 9.851", "O 0.843 2.759 0.258", "O 5.974 0.762 11.350", "O 6.969 11.058 0.437", "O 5.611 9.326 11.796", "O 3.445 7.858 10.699", "O 9.264 9.495 0.580", "O 5.968 7.056 9.351", "O 5.266 5.897 12.455", "O 7.468 11.579 3.025", "O 5.163 9.826 9.045", "O 8.030 12.750 6.849", "O 2.365 3.734 2.197", "O 0.861 6.198 2.291", "O 11.458 5.090 5.173", "O 0.110 2.925 10.202", "O 8.322 0.073 9.839", "O 7.705 7.728 11.845", "O 8.954 6.911 1.550", "O 5.087 12.477 4.758", "O 3.050 10.659 11.402", "O 8.395 5.104 12.457", "O 11.085 10.918 8.356", "O 6.388 7.024 4.038", "O 11.101 6.787 3.214", "O 6.247 4.797 1.998", "O 5.454 1.921 6.124", "O 8.742 2.585 11.183", "O 6.702 8.495 1.379", "O 0.702 3.085 7.569", "O 0.910 1.038 2.240", "O 7.785 1.826 1.455", "O 9.855 10.828 5.574", "O 0.190 10.068 6.540", "O 10.901 0.825 6.765", "O 2.030 4.744 4.961", "O 10.532 11.621 2.168", "O 11.030 2.721 12.818", "O 6.950 7.614 6.840", "O 1.094 10.855 1.175", "O 2.193 8.447 3.154", "O 0.456 5.698 10.135", "O 0.728 7.405 5.462", "O 0.149 2.526 4.974", "O 10.903 7.487 10.629", "O 0.695 0.402 7.524", "O 5.415 3.211 10.115", "O 10.568 5.032 10.234", "O 2.511 8.964 8.140", "O 9.613 2.913 5.353", "O 11.581 8.458 0.944", "O 4.795 4.554 4.785", "O 9.541 9.076 3.291", "O 9.473 3.903 2.388", "O 7.468 2.505 8.346", "O 4.357 10.072 6.261", "O 8.106 9.941 8.040", "O 3.275 11.819 8.277", "O 7.571 5.062 9.668", "O 11.089 1.512 2.458", "O 6.183 2.268 3.651", "O 3.194 5.080 10.285", "O 12.524 9.785 3.275", "O 9.271 12.607 12.603", "O 5.762 5.162 7.552", "O 12.237 0.252 0.150", "O 1.791 5.675 7.591", "O 7.183 9.726 5.065", "O 4.098 6.237 2.678", "O 2.307 5.187 0.145", "O 8.539 7.338 8.988", "O 4.488 2.802 0.409", "O 7.882 10.133 11.005", "O 10.210 3.094 8.120", "O 7.539 4.612 4.441", "O 3.757 7.179 5.644", "O 4.948 9.470 3.559", "O 11.074 0.543 9.740", "O 12.013 10.508 11.568", "O 12.466 5.193 12.780", "O 8.550 5.324 7.106", "O 10.497 8.026 6.401", "O 2.968 1.770 4.916", "O 4.237 1.156 2.625", "O 0.865 12.532 10.421", "O 2.119 11.206 4.299", "O 3.462 8.687 0.688", "O 12.486 3.699 2.299", "O 9.043 0.742 3.994", "O 2.611 0.721 12.391"], "greatest_shear_stress_from_being_held_cubic_GPa": 1.7}, "network_in_r²SCAN": {"percent_of_atoms_by_their_number_of_bonds": {"In": {"4": 3, "5": 53, "6": 43}, "W": {"4": 20, "5": 40, "6": 40}, "Zn": {"4": 75, "5": 25}, "O": {"2": 21, "3": 43, "4": 36}}, "bonds'_quartiles_Å": {"In–O": [2.101, 2.149, 2.213], "W–O": [1.775, 1.856, 1.954], "Zn–O": [1.942, 1.991, 2.064]}, "percent_of_linked_polyhedra_that_share": {"a corner": 76, "an edge": 24, "a face": 0}, "radius_of_a_cell's_widest_void_to_the_nuclei_Å": 2.8, "Bragg_strength": 0.17, "percent_of_crystal-like_atoms": 5, "mean_Bader_charges_e": {"In": 1.96, "W": 3.04, "Zn": 1.34, "O": -1.22}}, "edge_states_in_HSE06": {"highest_filled": {"atoms_that_it_is_spread_over": 6, "percent_on": {"In": 3, "W": 0, "Zn": 10, "O": 87}}, "lowest_empty": {"atoms_that_it_is_spread_over": 126, "percent_on": {"In": 32, "W": 3, "Zn": 12, "O": 53}}}, "warnings_on_these_values": ["permittivities: soft_polar_mode", "DD-PBE0's ε∞: coarse_field_mesh"], "values": {"gap, in eV": {"r²SCAN": 1.93, "TASK": 2.85, "HSE06": 3.01, "HISS": 3.9, "DD-PBE0": 3.77, "DD-RSH-CAM": 4.54}, "valence edge against a reference at the O atoms, in eV": {"r²SCAN": -10.02, "TASK": -10.46, "HSE06": -10.8, "HISS": -11.79, "DD-PBE0": -11.24, "DD-RSH-CAM": -12.0}, "conduction edge against a reference at the O atoms, in eV": {"r²SCAN": -8.09, "TASK": -7.61, "HSE06": -7.79, "HISS": -7.9, "DD-PBE0": -7.47, "DD-RSH-CAM": -7.45}, "electron's effective mass, in m₀": {"r²SCAN": 0.369, "TASK": 0.489, "HSE06": 0.38}, "optical permittivity ε∞": {"r²SCAN": 4.12, "DD-PBE0": 3.71}, "ions' part of the static permittivity": {"r²SCAN": 9.2}, "density, in g/cm³": {"r²SCAN": 6.38}, "mean In–O bond, in Å": {"r²SCAN": 2.173}, "mean W–O bond, in Å": {"r²SCAN": 1.899}, "mean Zn–O bond, in Å": {"r²SCAN": 2.013}, "mean number of bonds of In": {"r²SCAN": 5.4}, "mean number of bonds of W": {"r²SCAN": 5.2}, "mean number of bonds of Zn": {"r²SCAN": 4.25}, "mean number of bonds of O": {"r²SCAN": 3.15}}, "ageing_in_r²SCAN": {"trials": 660, "distinct_lower_forms_found,_summed_over_their_rounds": 8, "lower_forms_taken": 1, "each_cell's_fall_in_energy_eV": [0.49], "like_trials_afterwards_at_random_sites": 24, "falls_of_over_0.04_eV_in_those": []}, "note_on_the_runs": "A run of the ageing, or of its test, holds up to about 50 relaxations, of which only the longest gives the steps and atoms below. A figure in a warning there is one run's.", "run_times": ["anneals by molecular dynamics, and relaxations with a learned potential, and not DFT, 3 runs (155 atoms): 116 to 823 s each on one shared H100.", "r²SCAN relaxation of the atoms and the volume, in our DFT code, 2 runs (155 atoms): 81 to 120 s each on 16 vCPUs (AMD EPYC, Intel Xeon).", "rough r²SCAN relaxations that age the cell, in our DFT code, 220 runs (154 to 156 atoms): 243 to 1,894 s each on 8 vCPUs (AMD EPYC, Intel Xeon).", "r²SCAN relaxations of the ageing's lower forms, in our DFT code (155 atoms): 375 s on 16 vCPUs (Intel Xeon).", "permittivities by perturbation theory, in r²SCAN and then DD-PBE0, in our DFT code (155 atoms): 89 s on one H100.", "single points in r²SCAN, TASK, HSE06, HISS, DD-PBE0, DD-RSH-CAM, with the search for lower states, in our DFT code (155 atoms): 197 s on one H100.", "effective masses by perturbation theory, in r²SCAN, TASK and HSE06, in our DFT code (155 atoms): 22 s on one H100.", "r²SCAN relaxations that test the cell's ageing, in our DFT code (154 atoms): 7,956 s on 16 vCPUs (Intel Xeon)."]}